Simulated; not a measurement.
{"subject": "A step of wet etching: the Ge–Si bond of Ge(SiH₃)(OH)₂–SiH₃, attacked in water by HF, with 1 further water molecule", "context": "The cluster is a free molecule that stands for one site of SiGe, with no lattice to hold it. The etchant is met in dilute HF. Clusters and etchants are crossed systematically, so this needn't be a workable etch, and one step's rate isn't a film's etch rate.", "cluster_smiles": "[OH][Ge:1]([OH])([SiH3])[SiH3:2]", "etchant_smiles": "[FH:3]", "numbered_atoms": "1 is the centre, 2 leaves it, and 3 or an atom like it attacks. Protons on N, O, S and halogens are free to move, so the names are of the starting forms.", "total_charge": 0, "method": {"search": "A learned potential (OrbMol-v2), with a correction for the solvent that we fitted to DFT, searched at random for the complexes, intermediates and saddles, with protons passing directly or by way of the other molecules. It kept only paths on which the named etchant breaks the named bond, though a water may bind the centre too, and which leave the cluster's other bonds whole. So an attack by another of the molecules, on another bond or on a capping group may be faster. Most of that search ran on a quicker network that we taught to copy the potential, which then refined the lowest. All structures are closed shells, so no path by way of radicals, or of the solid's own electrons and holes, was searched.", "structures_and_vibrations": "B3LYP-D4 in PySCF, in a C-PCM continuum of water with SMD's radii (but at least 2 Å for metals), then converged the lowest candidates, followed each saddle downhill to both its ends by relaxations in short steps, and gave the vibrations, by differences of its forces. Its basis is def2-SVP on H to F, and def2-TZVP on heavier atoms without the main groups' f functions, with diffuse functions on N, chalcogens and halogens. Every structure, vibration and energy here is from DFT or beyond. ", "energies": "Final energies are single points by PySCF, in the def2-TZVPD basis with density fitting, in SMD's continuum of water at 25 °C, with SMD18's radii for Br and I and at least 2 Å for each metal. Elements past Kr have def2's scalar-relativistic core potentials, and there is no other relativity, no spin–orbit coupling and no counterpoise correction. The second continuum is C-PCM, with 1.2 times the van der Waals radii (1.32 Å for H, and at least 2.4 Å for metals) and no surface tensions. The values in a vacuum are on the same structures. There most ions with two or more negative charges don't bind their last electrons, which only the basis holds in. CCSD(T) is a composite estimate of its basis limit in a vacuum, with ωB97M-V's solvation energy added: Hartree–Fock in quadruple zeta, MP2's correlation extrapolated from triple and quadruple zeta (both by PySCF), and Psi4's DLPNO-CCSD(T) less its local MP2 in triple zeta, with its normal cut-offs, but for a tight one on pairs and looser ones on triples. The bases are jun-cc-pV(n+d)Z for H, B to F and Al to Cl, cc-pwCVnZ for the d block, and aug-cc-pwCVnZ less its highest diffuse shell for the heavier p block, with core potentials from Cu on. The d block's outer cores and the heavier p block's d shells are correlated, and other cores are frozen. On 14 small reactions of ours, the local approximation was 0.014 eV (0.6% of their mean size) from canonical CCSD(T) on average, and at most 0.04 eV (3%), and bound every complex a little too weakly.", "charges_and_bond_orders": "Charges, Wiberg's bond orders (both in intrinsic atomic orbitals) and frontier levels are ωB97M-V's in SMD. Atoms are numbered by their lines in that point's own structure, and angles are in degrees.", "free_energies": "A free energy adds to each method's energy the zero-point and thermal terms of a rigid rotor and harmonic oscillator, with Grimme's free-rotor entropy for soft modes, at 1 mol/L. Each state is the lowest arrangement that was found for it, with no symmetry number or entropy of conformers, so values are for one bond. Changes of conformer and of hydrogen bonds, the moves of protons away from an intermediate's centre or within the reactants' and products' complexes, and a metal's uptake of water are all taken to be fast.", "barriers_and_rates": "The barrier is the largest rise in free energy along the path, from the separate reactants, their complex, or any intermediate that is reached before that rise's top. B3LYP-D4, with estimated thermal terms, judges which minima off the path are so reached. But where such a minimum seemed deep enough to raise the barrier, and its way in lay within about 30 kJ/mol of that top, ωB97M-V at 25 °C settles it for all methods. Every method's barrier is along the path that is lowest by ωB97M-V, which needn't be its own lowest. Rates are Eyring's, with no tunnelling or recrossing. The continuum is that of pure water at 25 °C at every temperature, which is a rough stand-in for a hot or concentrated bath, and its own entropy is counted in the energy. Bringing molecules together costs a gas's entropy here, so a barrier from the separate reactants probably grows too fast with temperature, by roughly 15 kJ/mol in 100 K, and these rates give no reliable activation energy."}, "known_errors": "These calculations missed their check against measurements, in every method. On 31 measured rates of molecules in water, ωB97M-V's barriers are 13 kJ/mol (17%) off on average, which is over a hundredfold in rate. It orders 49 of 53 clearly different pairs of molecules' rates rightly, but its differences are about as far off as the measured ones are large. Against 19 etch rates of Si, Ge and their compounds, each taken as one site's barrier, it's 27 kJ/mol (30%) off, and orders only 16 of 21 clear pairs rightly, so it doesn't predict selectivities. Its 22 activation energies are 30 kJ/mol (51%) too low on average. No molecule tested an oxidation, fluoride's attack on Si, or any bond of Si or Ge but Si–O, and nothing tested HfO₂, ZrO₂, a low-k film or any III–V compound but AlN. For bonds of Ge, ωB97M-V rightly makes SiGe slower than Si in TMAH, but with a barrier 40 kJ/mol (46%) too high. That of Ge in H₂O₂ is 57 (83%) too high, which wrongly makes it slower than Si there, though it really etches far faster. In our own tests, three new searches in place of the one, with an earlier and less thorough way of following them up, moved 102 barriers by 4 kJ/mol (6%) on average, 13 of them by over 10, and by at most 26. Converging and vibrating the structures again in a triple-zeta basis on every atom moved 21 smaller cases' barriers by 1.2 kJ/mol (1.4%) on average, and by at most 4. The forces leave out the grid's response. Adding it, on a finer grid, moved 34 structures' free energies by 0.3 kJ/mol on average (0.4% of a typical barrier), and by at most 3.", "separate_reactants": {"about": "The zero of every level is the cluster alone at 1 mol/L, and the etchant together with its waters at 1 mol/L, each in the continuum.", "cluster": {"centre": "Ge2", "centre's_charge": 0.85, "centre's_neighbours": [{"atoms": "Ge2–Si5", "group": "SiH₃, which leaves", "length_ang": 2.409, "bond_order": 0.93, "charge": 0.41}, {"atoms": "Ge2–O1", "group": "OH", "length_ang": 1.83, "bond_order": 0.74, "charge": -0.89, "hydrogen_bonds_accepted": 0, "angle_from_the_leaving_atom": 109}, {"atoms": "Ge2–O3", "group": "OH", "length_ang": 1.83, "bond_order": 0.74, "charge": -0.89, "hydrogen_bonds_accepted": 0, "angle_from_the_leaving_atom": 110}, {"atoms": "Ge2–Si4", "group": "SiH₃", "length_ang": 2.398, "bond_order": 0.96, "charge": 0.44, "angle_from_the_leaving_atom": 123}], "highest_filled_eV": -9.511, "lowest_empty_eV": 0.824}, "etchant_with_its_waters": {"molecules": "HF + H₂O", "highest_filled_eV": -12.33}}, "mechanism": "direct: no adduct of the new group was found to lie on the path", "lowest_path_found": [{"point": "the reactants' complex", "molecules": "GeSi₂H₈O₂ + HF + H₂O", "free_energy_at_25_C_kJ_per_mol": {"ωB97M-V": 17.8, "PBE0-D3(BJ)": 13.7, "r²SCAN-D4": 11.0, "LC-ωPBE-D3(BJ)": 18.8, "CCSD(T)": 21.0, "ωB97M-V in C-PCM": 18.3}, "energy_without_thermal_terms_by_ωB97M-V_kJ_per_mol": -31.7, "centre": "Ge2", "centre's_charge": 0.84, "centre's_neighbours": [{"atoms": "Ge2–Si5", "group": "SiH₃, which leaves", "length_ang": 2.405, "bond_order": 0.94, "charge": 0.42}, {"atoms": "Ge2–O1", "group": "OH", "length_ang": 1.819, "bond_order": 0.77, "charge": -0.89, "hydrogen_bonds_accepted": 0, "angle_from_the_leaving_atom": 111}, {"atoms": "Ge2–O3", "group": "OH", "length_ang": 1.848, "bond_order": 0.71, "charge": -0.83, "hydrogen_bonds_accepted": 1, "angle_from_the_leaving_atom": 102}, {"atoms": "Ge2–Si4", "group": "SiH₃", "length_ang": 2.404, "bond_order": 0.95, "charge": 0.44, "angle_from_the_leaving_atom": 123}]}, {"point": "saddle 1", "what": "Between the two ends of its descents, Ge2–F6 forms, Ge2–Si5 breaks and H16 moves from F6 to Si5.", "unstable_mode_per_cm": "1087i", "that_mode_mostly_changes": ["F6–H16", "Si5–H16"], "free_energy_at_25_C_kJ_per_mol": {"ωB97M-V": 192.2, "PBE0-D3(BJ)": 186.9, "r²SCAN-D4": 168.5, "LC-ωPBE-D3(BJ)": 198.7, "CCSD(T)": 203.5, "ωB97M-V in C-PCM": 194.1}, "energy_without_thermal_terms_by_ωB97M-V_kJ_per_mol": 154.0, "centre": "Ge2", "centre's_charge": 1.12, "centre's_neighbours": [{"atoms": "Ge2–Si5", "group": "SiH₄, which leaves", "length_ang": 2.77, "bond_order": 0.36, "charge": 0.52}, {"atoms": "Ge2–O1", "group": "OH", "length_ang": 1.773, "bond_order": 0.84, "charge": -0.86, "hydrogen_bonds_accepted": 0, "angle_from_the_leaving_atom": 104}, {"atoms": "Ge2–O3", "group": "OH", "length_ang": 1.791, "bond_order": 0.79, "charge": -0.84, "hydrogen_bonds_accepted": 0, "angle_from_the_leaving_atom": 85}, {"atoms": "Ge2–Si4", "group": "SiH₃", "length_ang": 2.401, "bond_order": 0.89, "charge": 0.49, "angle_from_the_leaving_atom": 119}, {"atoms": "Ge2–F6", "group": "F", "length_ang": 2.741, "bond_order": 0.09, "charge": -0.68, "hydrogen_bonds_accepted": 2, "angle_from_the_leaving_atom": 66}], "other_changing_bonds": [{"atoms": "Si5–H16", "length_ang": 1.722, "bond_order": 0.49}, {"atoms": "F6–H16", "length_ang": 1.368, "bond_order": 0.18}]}, {"point": "the products' complex", "molecules": "GeSiH₅O₂F + SiH₄ + H₂O", "free_energy_at_25_C_kJ_per_mol": {"ωB97M-V": -27.6, "PBE0-D3(BJ)": -9.7, "r²SCAN-D4": -23.7, "LC-ωPBE-D3(BJ)": -18.8, "CCSD(T)": -18.7, "ωB97M-V in C-PCM": -25.8}, "energy_without_thermal_terms_by_ωB97M-V_kJ_per_mol": -63.0, "centre": "Ge2", "centre's_charge": 1.38, "centre's_neighbours": [{"atoms": "Ge2–Si5", "group": "SiH₄, which leaves", "length_ang": 4.117, "bond_order": 0, "charge": 0.57}, {"atoms": "Ge2–O1", "group": "OH", "length_ang": 1.773, "bond_order": 0.81, "charge": -0.88, "hydrogen_bonds_accepted": 0}, {"atoms": "Ge2–O3", "group": "OH", "length_ang": 1.788, "bond_order": 0.78, "charge": -0.87, "hydrogen_bonds_accepted": 0}, {"atoms": "Ge2–Si4", "group": "SiH₃", "length_ang": 2.4, "bond_order": 0.9, "charge": 0.42}, {"atoms": "Ge2–F6", "group": "F", "length_ang": 1.802, "bond_order": 0.58, "charge": -0.6, "hydrogen_bonds_accepted": 0}]}], "barrier": {"at_25_C_kJ_per_mol": {"ωB97M-V": 192.2, "PBE0-D3(BJ)": 186.9, "r²SCAN-D4": 168.5, "LC-ωPBE-D3(BJ)": 198.7, "CCSD(T)": 203.5, "ωB97M-V in C-PCM": 194.1}, "range_over_the_methods_kJ_per_mol": 35.0, "that_range_as_percent_of_ωB97M-V's_barrier": 18, "by_ωB97M-V_it_runs": "from the separate reactants to saddle 1", "its_parts_by_ωB97M-V_kJ_per_mol": {"energy_in_a_vacuum": 129.6, "the_continuum": 24.4, "zero_point_energy": -5.1, "thermal_enthalpy": -0.1, "minus_T_times_entropy": 43.4}, "the_same_rise_by_the_structures'_B3LYP-D4_kJ_per_mol": 191.0}, "rates": [{"celsius": 25, "barrier_by_ωB97M-V_kJ_per_mol": 192.2, "log10_of_the_rate_per_second_with_1_mol_per_L_of_etchant": {"ωB97M-V": -20.9, "PBE0-D3(BJ)": -19.9, "r²SCAN-D4": -16.7, "LC-ωPBE-D3(BJ)": -22.0, "CCSD(T)": -22.9, "ωB97M-V in C-PCM": -21.2}, "log10_of_the_dilute_rate_constant_from_the_separate_reactants_by_ωB97M-V_L_per_mol_s": -20.9}, {"celsius": 80, "barrier_by_ωB97M-V_kJ_per_mol": 200.3, "log10_of_the_rate_per_second_with_1_mol_per_L_of_etchant": {"ωB97M-V": -16.8, "PBE0-D3(BJ)": -16.0, "r²SCAN-D4": -13.3, "LC-ωPBE-D3(BJ)": -17.7, "CCSD(T)": -18.4, "ωB97M-V in C-PCM": -17.0}}], "net_reaction": {"about": "That bond's reaction with the neutral reagent, between separate molecules in the continuum with no explicit water, each at 1 mol/L but for water, which is pure. Against eight measured equilibria, ωB97M-V's net reactions are 28 kJ/mol (109%) too favourable for the four in which HF replaces a borate's OH, and 6 (47%) off on average for the rest. Against the NBS tables (Wagman et al., J. Phys. Chem. Ref. Data 11, Suppl. 2, 1982), ωB97M-V in SMD hydrates a lone HF 14 kJ/mol (43%) too weakly, and a water 4 kJ/mol (16%) too strongly, which by itself makes the side with HF too high.", "smiles": "F + [OH][Ge]([OH])([SiH3])[SiH3] >> [OH][Ge]([OH])([F])[SiH3] + [SiH4]", "free_energy_at_25_C_kJ_per_mol": {"ωB97M-V": -73.9, "PBE0-D3(BJ)": -56.6, "r²SCAN-D4": -72.8, "LC-ωPBE-D3(BJ)": -64.5, "CCSD(T)": -65.0, "ωB97M-V in C-PCM": -73.4}, "energy_without_thermal_terms_by_ωB97M-V_kJ_per_mol": -66.2}, "other_saddles_or_held_points": {"about": "These are the structures' own B3LYP-D4 energies, with no thermal terms, above the reactants' complex. None is on the paths above.", "list": [{"between": ["an intermediate with the bond broken and nothing in its place", "an intermediate with the bond broken and nothing in its place"], "is_a_saddle": true, "energy_kJ_per_mol": 133.6, "changing_bonds_ang": ["O–H 1.34", "F–H 1.27", "O–H 1.11", "O–H 1.11"]}, {"between": ["the products' complex", "an intermediate with the bond broken and nothing in its place"], "is_a_saddle": true, "energy_kJ_per_mol": 144.2, "changing_bonds_ang": ["Ge–F 3.08", "F–H 1.01", "O–H 1.42"]}, {"between": ["the reactants' complex", "an intermediate with the bond broken and nothing in its place"], "is_a_saddle": true, "energy_kJ_per_mol": 194.2, "changing_bonds_ang": ["Ge–Si 2.76", "Si–H 1.69", "F–H 1.41"]}, {"between": ["the reactants' complex", "an intermediate with the bond broken and a new group on the centre"], "is_a_saddle": true, "energy_kJ_per_mol": 195.8, "changing_bonds_ang": ["Ge–Si 3.39", "Ge–F 1.85"]}, {"between": ["the products' complex", "an intermediate with the bond broken and a new group on the centre"], "is_a_saddle": true, "energy_kJ_per_mol": 202.4, "changing_bonds_ang": ["O–H 1.24", "Si–H 1.83"]}]}, "starts_in_the_search": 9690, "series": ["Ge–SiH₃, with OH or SiH₃ on the centre, in which what changes is the number of SiH₃ groups on the centre", "Ge(SiH₃)–SiH₃, with H or OH on the centre, in which what changes is the number of OH groups on the centre", "Ge(SiH₃)–SiH₃, with OH or F on the centre, in which what changes is the number of F groups on the centre", "M(OH)₂ with two M′H₃ groups, one of which leaves, in which what changes is the elements M and M′", "Ge(SiH₃)(OH)₂–SiH₃ with each etchant"], "structures_ang": {"the separate cluster": ["O -0.869 -1.745 0.795", "Ge -0.064 -0.153 0.389", "O 0.074 0.758 1.970", "Si 2.197 -0.765 -0.128", "Si -1.464 1.079 -1.136", "H -1.830 -1.659 0.901", "H -0.764 1.171 2.234", "H 2.761 -1.532 1.010", "H 2.994 0.466 -0.354", "H 2.204 -1.599 -1.355", "H -0.835 2.392 -1.423", "H -1.609 0.303 -2.392", "H -2.795 1.282 -0.510"], "the reactants' complex": ["O -1.826 0.117 0.256", "Ge -0.176 0.706 -0.234", "O 0.922 0.336 1.205", "Si -0.448 3.083 -0.472", "Si 0.762 -0.691 -1.952", "F -1.574 -2.618 0.925", "O 0.611 -2.232 1.892", "H -1.835 -0.849 0.417", "H 0.757 0.913 1.968", "H -0.917 3.644 0.818", "H 0.857 3.682 -0.845", "H -1.447 3.343 -1.537", "H 2.117 -0.194 -2.296", "H 0.844 -2.085 -1.450", "H -0.114 -0.633 -3.148", "H -0.643 -2.493 1.325", "H 0.808 -1.276 1.676", "H 1.302 -2.752 1.452"], "saddle 1": ["O 0.465 -1.040 1.670", "Ge 0.903 0.011 0.311", "O 2.582 -0.547 0.039", "Si 0.347 2.346 0.311", "Si 0.315 -1.493 -1.939", "F -1.712 0.168 -0.497", "O -2.230 -0.724 1.938", "H -0.496 -0.951 1.908", "H 3.087 0.036 -0.552", "H -0.802 2.486 1.228", "H 0.023 2.698 -1.087", "H 1.535 3.084 0.798", "H 1.309 -0.806 -2.791", "H 0.858 -2.713 -1.307", "H -0.930 -1.782 -2.690", "H -0.551 -0.442 -0.885", "H -2.205 -0.339 1.026", "H -2.499 0.006 2.516"], "the products' complex": ["O -0.280 -1.720 0.319", "Ge -1.620 -0.562 0.238", "O -2.209 -0.632 1.925", "Si -1.297 1.573 -0.808", "Si 2.190 0.482 1.397", "F -2.899 -1.437 -0.681", "O 1.293 -1.552 -1.904", "H 1.578 -0.626 -1.966", "H -2.885 0.039 2.111", "H -2.641 2.112 -1.113", "H -0.509 1.338 -2.038", "H -0.571 2.432 0.152", "H 2.718 -0.892 1.568", "H 0.947 0.650 2.188", "H 1.898 0.733 -0.036", "H 3.203 1.461 1.865", "H 0.797 -1.710 -2.723", "H 0.287 -1.690 -0.494"]}, "run_times": ["search by a learned potential (OrbMol-v2) plus a model of solvation, 2 runs (13 to 18 atoms): 35 to 1,182 s each on 16 vCPUs (AMD EPYC).", "convergence of saddles, with the descents to their ends, by B3LYP-D4 in C-PCM water, in PySCF, 7 runs (18 atoms): 319 to 1,270 s each on 8 vCPUs (AMD EPYC, Intel Xeon).", "relaxation of the lowest candidates by B3LYP-D4 in C-PCM water, in PySCF, 2 runs (18 atoms): 163 to 262 s each on 8 vCPUs (AMD EPYC).", "vibrations by B3LYP-D4 in C-PCM water, in PySCF, 4 runs (13 to 18 atoms): 110 to 323 s each on 16 vCPUs (AMD EPYC, Intel Xeon).", "def2-TZVPD single points in PySCF, in four functionals in SMD water, and in ωB97M-V also in C-PCM and a vacuum, 13 runs (2 to 18 atoms): 11 to 448 s each on 4 vCPUs (AMD EPYC, Intel Xeon).", "relaxation of the lowest candidates by B3LYP-D4 in C-PCM water, in PySCF, 5 runs (2 to 13 atoms): 12 to 128 s each on 4 vCPUs (AMD EPYC, Intel Xeon).", "search by a learned potential (OrbMol-v2) plus a model of solvation, 4 runs (2 to 10 atoms): 11 to 243 s each on 4 vCPUs (AMD EPYC).", "vibrations by B3LYP-D4 in C-PCM water, in PySCF, 4 runs (2 to 10 atoms): 7 to 150 s each on 4 vCPUs (AMD EPYC)."]}